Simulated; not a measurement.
{"formula": "CdSn0.35Si0.65As2", "space_group": "I-42d", "property": "random alloy", "of": {"alloy": "CdSn1-xSixAs2", "x": 0.65}, "method": {"name": "r²SCAN+rVV10 on a special quasirandom cell of 80 atoms, at 0 K and without the entropy of mixing; the gap is HSE06's without spin–orbit coupling, self-consistent on one k-point, plus what a dense mesh adds in the end members, and with degenerate band edges averaged", "program": "The DFT code, and icet 4.0 for the arrangement", "known_error": "In our tests on 14 alloys of tetrahedral semiconductors, the gap (with spin–orbit coupling, where that was calculated) was on average 0.2 eV narrower than the measured one (mostly at low temperature); and six alloys' interaction parameters lay on average 0.03 eV from those fitted to phase diagrams, usually above."}, "notes": ["The distances are means over each shared site's 4 nearest atoms.", "The formation energy is relative to hcp Cd, diamond Si, grey Sn and grey As."], "structure": {"cell": {"a": 5.971, "c": 11.271}, "sites": [["Cd", "4a", 0, 0, 0], [{"Sn": 0.35, "Si": 0.65}, "4b", 0, 0, 0.5], ["As", "8d", 0.277, 0.25, 0.125]], "relaxed_in": "r²SCAN+rVV10", "starting_structure": "one between the relaxed CdSnAs2 and CdSiAs2, both begun in the structure of CdSnAs2, which is a calculated one from the Materials Project"}, "values": {"band_gap_eV": 0.98, "band_gap_with_spin_orbit_eV": 0.94, "gap_type": "direct", "valence_top_at": "Γ", "conduction_bottom_at": "Γ", "bowing_at_this_x_eV": null, "end_members_gaps_in_this_structure_eV": {"CdSnAs2": 0.27, "CdSiAs2": 1.51}, "mixing_energy_meV_per_atom": 9.5, "interaction_parameter_eV_per_shared_site": 0.167, "formation_energy_eV_per_atom": -0.177, "density_g_per_cm3": 5.32, "volume_Å3_per_atom": 25.12, "volume_above_vegards_law_percent": 0.0, "mean_nearest_neighbour_distances_Å": {"Sn–As": 2.59, "Si–As": 2.37}}, "ground_state": {"method": "r²SCAN+rVV10", "program": "dft", "energy_above_hull_meV_per_atom": 10}, "notes_on_the_results": {"notes": ["The gap with spin–orbit coupling is HSE06's, less the 0.04 eV that the coupling takes from r²SCAN+rVV10's gap in this cell.", "The bowing has no value, since CdSnAs2's gap is so narrow that its bands may be inverted. Taken as they stand, the gaps would give 0.46 eV.", "The structure is the supercell's average, in CdSnAs2's symmetry, and the atoms lie up to 0.25 Å from its sites. A learned potential took the relaxation's first steps, and DFT finished it."]}, "run_times": {"this_property": ["r²SCAN+rVV10 single point, 4 runs (8 atoms): from 13 s (36 k-points, spin-polarised) to 29 s (432 k-points) on 4 vCPUs (Intel Xeon), summing to 80 s.", "r²SCAN+rVV10 relaxation (8 atoms, 75 k-points, 5 steps): 15 s on 4 vCPUs (Intel Xeon).", "r²SCAN+rVV10 relaxation (8 atoms, 200 k-points, 3 steps): 16 s on 16 vCPUs (Intel Xeon).", "r²SCAN+rVV10 single point with band energies, 2 runs (8 atoms, 200 k-points): 14 s (bands at 112 k-points) and 22 s (bands at 301 k-points) on 16 vCPUs (Intel Xeon).", "r²SCAN+rVV10 single point with band energies, 5 runs: from 10 s (8 atoms, 200 k-points, bands at 3 k-points) to 5.4 min (80 atoms, 1 k-point, bands at 5 k-points) on 4 vCPUs (Intel Xeon), summing to 6.3 min.", "r²SCAN+rVV10 single point with density of states (8 atoms, 75 k-points, 600-point k-mesh for the density of states): 29 s on 4 vCPUs (Intel Xeon).", "r²SCAN+rVV10+SOC single point with density of states (8 atoms, 75 k-points, 600-point k-mesh for the density of states): 40 s on 16 vCPUs (AMD EPYC).", "r²SCAN+rVV10+SOC single point with band energies, 2 runs: 23 s (8 atoms, 75 k-points, bands at 9 k-points) and 2.1 min (80 atoms, 1 k-point, bands at 1 k-point) on 16 vCPUs (Intel Xeon).", "r²SCAN+rVV10+SOC single point with band energies, 2 runs (8 atoms, 10 k-points, bands at 5 k-points): 39 to 48 s each on 4 vCPUs (Intel Xeon).", "The learned potential PET-MAD, first guess at the structure, which DFT may not use (8 atoms): 15 s on 4 vCPUs (AMD EPYC).", "r²SCAN+rVV10 single point, 5 runs (8 atoms): from 10 s (200 k-points) to 16 s (80 k-points) on 4 vCPUs (AMD EPYC), summing to 63 s.", "r²SCAN+rVV10 relaxation, 2 runs (8 atoms, 75 k-points): 11 s (5 steps) and 11 s (4 steps) on 4 vCPUs (AMD EPYC).", "r²SCAN+rVV10 relaxation (80 atoms, 2×2×2 k-mesh, 5 steps): 1.9 min on 16 vCPUs (AMD EPYC).", "r²SCAN+rVV10 single point with band energies, 2 runs (8 atoms, 75 k-points): 9 s (bands at 11 k-points) and 13 s (bands at 38 k-points) on 4 vCPUs (AMD EPYC).", "The learned potential PET-MAD, relaxations of the shaken end members, with the choice of their supercell (80 atoms): 70 s on 4 vCPUs (AMD EPYC).", "HSE06 single point with band energies, 2 runs (8 atoms, 75 k-points, bands at 5 k-points): 7.5 to 10 min each on 4 vCPUs (Intel Xeon).", "HSE06 single point with band energies, 2 runs (8 atoms, 10 k-points, bands at 5 k-points): 38 to 52 s each on 16 vCPUs (Intel Xeon).", "icet and the learned potential PET-MAD, search for a special quasirandom structure, and its relaxation to start DFT from (80 atoms): 1.8 min on 4 vCPUs (AMD EPYC).", "HSE06 single point with unfolded bands (80 atoms, 1 k-point, bands at 1 k-point): 15 min on 32 vCPUs (AMD EPYC).", "HSE06 single point with unfolded bands (80 atoms, 1 k-point, bands at 1 k-point): 22 min on 60 vCPUs (Intel Xeon).", "Together these used 34 vCPU-hours.", "Of these, the runs added for a random alloy's supercell (methods run: r²SCAN+rVV10, a learned potential, HSE06, r²SCAN+rVV10+SOC) used 34 vCPU-hours.", "A calculation may also rest on runs that weren't added for it.", "Its runs, timed or not, include those on its pure end members."]}}